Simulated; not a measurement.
{"formula": "Ni3Rh4", "space_group": "Immm", "property": "electric field gradients and quadrupole couplings", "method": {"name": "r²SCAN", "program": "our DFT code", "known_error": "In our tests on 74 crystals, none a known magnet or with a U, 83 quadrupole couplings lay typically 10% from the measured ones, but small ones can be far off, and in four salts with nearly degenerate d orbitals Fe's Mössbauer splittings were mostly 1.6 to 3 times too large."}, "notes": ["The gradients are for atoms at rest. Vzz is the tensor's principal value of largest size. A coupling is the size of eQVzz/h, for the isotope's tabulated quadrupole moment Q (Stone, IAEA, INDC(NDS)-0833, 2021). A site's number counts its element's sites in the structure's order.", "The gradients are those of the magnetic state, whose order, uneven filling of the orbitals or slight distortion can give a site a gradient or an asymmetry that the structure's symmetry forbids. Where it makes a site's atoms differ, the largest is given. An NQR line leaves out the hyperfine field of that order, which would split it.", "The remaining notes are on the crystal's structure and ground state.", "r²SCAN can give a metal moments that are too large, or that the real one lacks, and can choose the wrong order."], "caution": "Some of these results are doubtful; see the notes after them.", "values": {"sites": {"Ni1": {"Vzz_1e21_V_per_m2": -3.01, "asymmetry": 0.12, "Vzz_axis": "along b", "isotope": "61Ni", "quadrupole_coupling_size_MHz": 11.8, "highest_NQR_line_MHz": 5.9}, "Ni2": {"Vzz_1e21_V_per_m2": -2.37, "asymmetry": 0.19, "Vzz_axis": "along b", "isotope": "61Ni", "quadrupole_coupling_size_MHz": 9.28, "highest_NQR_line_MHz": 4.67}, "Rh1": {"Vzz_1e21_V_per_m2": 0.86, "asymmetry": 0.81}, "Rh2": {"Vzz_1e21_V_per_m2": -0.31, "asymmetry": 0.57}}}, "structure": {"cell": {"a": 2.635, "b": 3.674, "c": 18.327}, "sites": [["Ni", "2a", 0, 0, 0], ["Ni", "4i", 0, 0, 0.1396], ["Rh", "4i", 0, 0, 0.2859], ["Rh", "4i", 0, 0, 0.4286]], "relaxed_in": "r²SCAN", "starting_structure": "a calculated one from the Alexandria database"}, "ground_state": {"method": "r²SCAN", "program": "our DFT code", "energy_above_hull_meV_per_atom": 39, "magnetic_order": "ferromagnetic"}, "notes_on_the_results": {"notes": ["By Löwdin's projections, Ni1's d orbitals hold 8.69 electrons, and dxy + dx²−y² − (dxz + dyz)/2 − dz² is −0.05, with z along the axis of Vzz; Ni2's d orbitals hold 8.70 electrons, and dxy + dx²−y² − (dxz + dyz)/2 − dz² is −0.03, with z along the axis of Vzz. These counts move charge from anions to cations, so they compare only between sites with like neighbours, and to about 0.03 electron. A positive imbalance makes Vzz more positive, but uneven p orbitals, which aren't counted, often outweigh it.", "The gradient at Ni1 and Ni2 is less sure than the known error says. In our repeats of gradients over 0.3 × 10²¹ V/m² that passed our other checks, our DFT code's and VASP's sizes differed by over a quarter at 17 of 48 sites of Ni and 12 of 44 of Ir, against 4% of all others.", "At Rh1 and Rh2, a coarser mesh of k-points may change the gradient by up to a quarter, or by 0.04 × 10²¹ V/m² where it is small.", "Where the asymmetry is near 1, Vzz's sign and axis say little.", "The remaining notes are on the crystal's structure and ground state.", "Another structure of this formula, one from Alexandria in space group Cm, lies 8 meV per atom below the crystal.", "The ground state leaves out spin–orbit coupling, which is strong on Rh, and can change or remove the moments, and with them the order and any gap."]}, "run_times": {"this_property": ["Our DFT code, r²SCAN single point with electric field gradients, 2 runs (7 atoms, spin-polarised): 66 s (2,352 k-points) and 1.9 min (5,184 k-points) on 16 vCPUs.", "Our DFT code, r²SCAN single point (7 atoms, 1,152 k-points, spin-polarised): 42 s on 16 vCPUs (AMD EPYC).", "Together these used 59 vCPU-minutes."]}}